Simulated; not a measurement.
{"formula": "Cu2GaAlTe4", "space_group": "I-4", "property": "self-trapping of a carrier as a small polaron", "of": {"carrier": "hole"}, "method": {"name": "r²SCAN+rVV10 supercell at one k-point, searched from several distortions in PBEsol, with the carrier's self-interaction avoided by taking its energy from an orbital of the distorted, neutral cell and its forces from a run with a twentieth of it", "program": "VASP 6.6.1, with our DFT code for the permittivities", "known_error": "In 34 cases in oxides and halides, of which only three were free holes, it agreed with measurement on whether a carrier traps itself."}, "notes": ["A starting distortion around a single atom was calculated for Cu and Te, and for no other element.", "Only a few of the crystal's bonds and sites were distorted, so a trap elsewhere isn't ruled out.", "The values leave out spin–orbit coupling.", "The remaining notes are on the crystal's structure and ground state.", "r²SCAN+rVV10 puts Cu's and Ag's filled d levels too high, so such a compound's gap is typically 0.6 to 1.1 eV too narrow, and can close.", "With spin–orbit coupling a gap in r²SCAN+rVV10 is usually too narrow, so it needn't be nearer the real one than the gap without."], "structure": {"cell": {"a": 6.009, "c": 11.95}, "sites": [["Cu", "2a", 0, 0, 0], ["Cu", "2c", 0, 0.5, 0.25], ["Ga", "2b", 0, 0, 0.5], ["Al", "2d", 0, 0.5, 0.75], ["Te", "8g", 0.2395, 0.2497, 0.1253]], "relaxed_in": "r²SCAN+rVV10", "starting_structure": "a calculated one from the Open Quantum Materials Database"}, "values": {"trapping_energy_eV": 0.0}, "ground_state": {"method": "r²SCAN+rVV10", "program": "our DFT code", "energy_above_hull_meV_per_atom": 1, "magnetic_order": "none"}, "notes_on_the_results": {"notes": ["The supercell has 48 atoms, and its images lie 11.2 Å apart. In that cell, at one mean-value k-point, away from Γ, VASP relaxed six starting distortions with PBEsol, in which none bound the hole, and then the likeliest of them with r²SCAN+rVV10. In r²SCAN+rVV10, at that k-point, the undistorted cell's highest filled orbital is 49% on Te and 48% on Cu, counting only what lies within spheres about the atoms.", "No self-trapped hole was found. From the likeliest starting structure it spread too far to count as localised in both functionals, even when the forces that it exerts on the atoms were artificially increased. So the trapping energy is given as 0. A large polaron, wider than the cell, isn't ruled out."]}, "run_times": {"this_property": ["Our DFT code, r²SCAN single point, 2 runs (8 atoms): 13 s (4×4×4 k-mesh) and 22 s (200 k-points) on 4 vCPUs.", "Our DFT code, r²SCAN single point with band energies, 2 runs (8 atoms, 4×4×4 k-mesh): 16 s (bands at 23 k-points) and 27 s (bands at 62 k-points) on 4 vCPUs (AMD EPYC).", "Our DFT code, r²SCAN DFPT Γ-point phonons, permittivity and Born charges with their ground state (8 atoms, 5×5×5 k-mesh, 8×8×8 k-mesh for the density and further k-points of its own for the field's response): 89 s on 16 vCPUs (AMD EPYC)."]}}